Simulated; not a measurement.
{"material": "amorphous Sc₀.₉Si₀.₁O₁.₅₅ on 4H-SiC", "family": "amorphous insulators on GaN and silicon carbide", "design": {"channel": "4H-SiC", "host": "Sc", "guest": "Si", "share": 0.1, "nitrogen": 0}, "what": "one periodic stack of amorphous Sc₀.₉Si₀.₁O₁.₅₅ and 4H-SiC(0001), with two interfaces", "formula": "Sc36C120H24O74Si124", "method": "Quenched from the melt with the learned potential PET-MAD, and partly relaxed in r²SCAN with the channel's inner planes held. The barriers use this stack's line-up, HSE06 edges for the channel, and dielectric-dependent PBE0 edges for the vibrating glass. The channel is two mirrored halves, whose backs are capped with hydrogen and face each other across a gap.", "check_against_measurements": {"summary": "Barriers for holes were compared with 18 photoemission values from three groups, mostly of simple oxides on GaN. A change of insulator within one group's values was 0.63 eV off, against 1.03 eV for predicting no change, but among the metal oxides alone it was hardly better than predicting no change. Barriers for electrons failed the same check (1.6 eV off, no better than no change), and oxynitrides, the interface's own dipole and the other properties are unchecked.", "properties": {"barrier for holes": {"bar": "missed, with an error in a change of 0.63 eV, where 0.5 was allowed and predicting no change gives 1.03", "least_change_taken_as_resolved": "0.65 eV"}}, "failed": {"barrier for electrons": "an error in a change of 1.63 eV, against a bar of 0.50 and 1.60 for predicting no change"}}, "known_limit": "Against 12 measured cases on GaN and SiC, ten of this method's conduction edges were within about 0.8 eV, as often high as low. MgO's was about 3 eV too low, and that of an oxide of Al and Ti 1.5 eV too high. So a change in the barrier for electrons between insulators was no better than predicting none.", "caveats": ["By our own rule, a cell is partly crystallised if its cations' strongest Bragg peak is over half a perfect crystal's. Glassy ones have 0.15 to 0.4 of it, and some lie between.", "The hybrid's gaps of these glasses can miss those of real films by about 2 eV either way. Silica's is 9.9 eV against a measured 8.9 (Afanas'ev and Stesmans, 2000), and MgO's barriers on GaN are 2.3 eV for holes and 0.1 for electrons, against a measured 1.2 and 2.8 (Supardan and colleagues, 2019)."], "quench_ps": 13.8, "partly_crystallised": false, "strongest_bragg_peak_of_the_cations": 0.275, "barriers_ev": {"electrons": 0.319, "holes": 2.709}, "r2scan_gap_at_one_k_point_ev": 2.214, "largest_force_left_ev_angstrom": 0.218, "structure_from_learned_potential": {"lattice_angstrom": [[9.228, 5.328, 0.0], [-9.228, 5.328, 0.0], [0.0, 0.0, 46.183]], "sites_fractional": [["Si", 0.9985, 0.5009, 0.5937], ["Si", 0.1633, 0.8316, 0.5929], ["Si", 0.0025, 0.0033, 0.5936], ["Si", 0.1682, 0.3365, 0.5932], ["Si", 0.3352, 0.669, 0.5946], ["Si", 0.3347, 0.164, 0.5934], ["Si", 0.498, 0.5021, 0.5922], ["Si", 0.6681, 0.8363, 0.5937], ["Si", 0.4977, 0.9983, 0.5946], ["Si", 0.6642, 0.336, 0.5954], ["Si", 0.83, 0.6698, 0.5921], ["Si", 0.8345, 0.1688, 0.5943], ["C", 0.1661, 0.6657, 0.5803], ["C", 0.3327, 0.9975, 0.5798], ["C", 0.1692, 0.169, 0.58], ["C", 0.3319, 0.5022, 0.5795], ["C", 0.5011, 0.8354, 0.5802], ["C", 0.4997, 0.3335, 0.5802], ["C", 0.6645, 0.6694, 0.5791], ["C", 0.835, 0.0031, 0.5803], ["C", 0.6661, 0.1682, 0.5817], ["C", 0.8314, 0.5002, 0.5804], ["C", 0.9995, 0.8359, 0.5794], ["C", 0.9993, 0.3344, 0.5804], ["Si", 0.1666, 0.6663, 0.5392], ["Si", 0.3334, 0.9994, 0.539], ["Si", 0.1673, 0.1671, 0.539], ["Si", 0.3329, 0.5005, 0.5389], ["Si", 0.5001, 0.8337, 0.5392], ["Si", 0.5001, 0.3332, 0.5391], ["Si", 0.6661, 0.6674, 0.5386], ["Si", 0.8335, 0.0006, 0.5392], ["Si", 0.6664, 0.1669, 0.5397], ["Si", 0.8327, 0.4995, 0.5392], ["Si", 0.0, 0.8341, 0.5388], ["Si", 0.9997, 0.3335, 0.5391], ["C", 0.1667, 0.5, 0.5254], ["C", 0.3333, 0.8333, 0.5254], ["C", 0.1667, 1.0, 0.5254], ["C", 0.3333, 0.3333, 0.5254], ["C", 0.5, 0.6667, 0.5254], ["C", 0.5, 0.1667, 0.5254], ["C", 0.6667, 0.5, 0.5254], ["C", 0.8333, 0.8333, 0.5254], ["C", 0.6667, 1.0, 0.5254], ["C", 0.8333, 0.3333, 0.5254], ["C", 0.0, 0.6667, 0.5254], ["C", 0.0, 0.1667, 0.5254], ["Si", 0.1667, 0.5, 0.4843], ["Si", 0.3333, 0.8333, 0.4843], ["Si", 0.1667, 1.0, 0.4843], ["Si", 0.3333, 0.3333, 0.4843], ["Si", 0.5, 0.6667, 0.4843], ["Si", 0.5, 0.1667, 0.4843], ["Si", 0.6667, 0.5, 0.4843], ["Si", 0.8333, 0.8333, 0.4843], ["Si", 0.6667, 1.0, 0.4843], ["Si", 0.8333, 0.3333, 0.4843], ["Si", 0.0, 0.6667, 0.4843], ["Si", 0.0, 0.1667, 0.4843], ["C", 0.1667, 0.6667, 0.4707], ["C", 0.3333, 0.0, 0.4707], ["C", 0.1667, 0.1667, 0.4707], ["C", 0.3333, 0.5, 0.4707], ["C", 0.5, 0.8333, 0.4707], ["C", 0.5, 0.3333, 0.4707], ["C", 0.6667, 0.6667, 0.4707], ["C", 0.8333, 0.0, 0.4707], ["C", 0.6667, 0.1667, 0.4707], ["C", 0.8333, 0.5, 0.4707], ["C", 0.0, 0.8333, 0.4707], ["C", 0.0, 0.3333, 0.4707], ["Si", 0.1667, 0.6667, 0.4298], ["Si", 0.3333, 0.0, 0.4298], ["Si", 0.1667, 0.1667, 0.4298], ["Si", 0.3333, 0.5, 0.4298], ["Si", 0.5, 0.8333, 0.4298], ["Si", 0.5, 0.3333, 0.4298], ["Si", 0.6667, 0.6667, 0.4298], ["Si", 0.8333, 0.0, 0.4298], ["Si", 0.6667, 0.1667, 0.4298], ["Si", 0.8333, 0.5, 0.4298], ["Si", 0.0, 0.8333, 0.4298], ["Si", 0.0, 0.3333, 0.4298], ["C", 1.0, 0.5, 0.4163], ["C", 0.1667, 0.8333, 0.4163], ["C", 0.0, 0.0, 0.4163], ["C", 0.1667, 0.3333, 0.4163], ["C", 0.3333, 0.6667, 0.4163], ["C", 0.3333, 0.1667, 0.4163], ["C", 0.5, 0.5, 0.4163], ["C", 0.6667, 0.8333, 0.4163], ["C", 0.5, 1.0, 0.4163], ["C", 0.6667, 0.3333, 0.4163], ["C", 0.8333, 0.6667, 0.4163], ["C", 0.8333, 0.1667, 0.4163], ["Si", 1.0, 0.5, 0.3753], ["Si", 0.1667, 0.8333, 0.3753], ["Si", 0.0, 0.0, 0.3753], ["Si", 0.1667, 0.3333, 0.3753], ["Si", 0.3333, 0.6667, 0.3753], ["Si", 0.3333, 0.1667, 0.3753], ["Si", 0.5, 0.5, 0.3753], ["Si", 0.6667, 0.8333, 0.3753], ["Si", 0.5, 1.0, 0.3753], ["Si", 0.6667, 0.3333, 0.3753], ["Si", 0.8333, 0.6667, 0.3753], ["Si", 0.8333, 0.1667, 0.3753], ["C", 0.1667, 0.6667, 0.3617], ["C", 0.3333, 0.0, 0.3617], ["C", 0.1667, 0.1667, 0.3617], ["C", 0.3333, 0.5, 0.3617], ["C", 0.5, 0.8333, 0.3617], ["C", 0.5, 0.3333, 0.3617], ["C", 0.6667, 0.6667, 0.3617], ["C", 0.8333, 0.0, 0.3617], ["C", 0.6667, 0.1667, 0.3617], ["C", 0.8333, 0.5, 0.3617], ["C", 0.0, 0.8333, 0.3617], ["C", 0.0, 0.3333, 0.3617], ["H", 0.1667, 0.6667, 0.3385], ["H", 0.3333, 0.0, 0.3385], ["H", 0.1667, 0.1667, 0.3385], ["H", 0.3333, 0.5, 0.3385], ["H", 0.5, 0.8333, 0.3385], ["H", 0.5, 0.3333, 0.3385], ["H", 0.6667, 0.6667, 0.3385], ["H", 0.8333, 0.0, 0.3385], ["H", 0.6667, 0.1667, 0.3385], ["H", 0.8333, 0.5, 0.3385], ["H", 0.0, 0.8333, 0.3385], ["H", 0.0, 0.3333, 0.3385], ["Si", 0.994, 0.4946, 0.9993], ["Si", 0.1647, 0.8373, 0.9995], ["Si", 0.9996, 0.0013, 0.0004], ["Si", 0.1644, 0.3331, 0.9996], ["Si", 0.331, 0.6693, 0.9995], ["Si", 0.3293, 0.1655, 0.9997], ["Si", 0.496, 0.5012, 0.9995], ["Si", 0.6671, 0.8352, 0.0009], ["Si", 0.4993, 0.0004, 0.9988], ["Si", 0.6639, 0.3337, 0.9992], ["Si", 0.8385, 0.6661, 0.0009], ["Si", 0.8282, 0.1677, 0.9979], ["C", 0.1622, 0.6676, 0.0122], ["C", 0.3325, 0.0002, 0.0131], ["C", 0.1652, 0.1675, 0.0139], ["C", 0.3312, 0.5018, 0.0135], ["C", 0.4992, 0.8338, 0.0135], ["C", 0.4961, 0.3338, 0.0124], ["C", 0.6673, 0.6662, 0.0129], ["C", 0.8332, 0.0029, 0.0129], ["C", 0.6638, 0.1671, 0.0134], ["C", 0.8314, 0.498, 0.0142], ["C", 0.0003, 0.8355, 0.0143], ["C", 0.9969, 0.331, 0.013], ["Si", 0.1657, 0.6669, 0.0539], ["Si", 0.3333, 1.0, 0.0542], ["Si", 0.1665, 0.167, 0.0545], ["Si", 0.333, 0.5003, 0.0543], ["Si", 0.4998, 0.8335, 0.0543], ["Si", 0.4991, 0.3332, 0.054], ["Si", 0.6666, 0.6663, 0.0543], ["Si", 0.8336, 0.0012, 0.0542], ["Si", 0.6664, 0.1668, 0.054], ["Si", 0.8331, 0.4992, 0.0546], ["Si", 0.0004, 0.8337, 0.0548], ["Si", 0.999, 0.3326, 0.054], ["C", 0.1667, 0.5, 0.068], ["C", 0.3333, 0.8333, 0.068], ["C", 0.1667, 1.0, 0.068], ["C", 0.3333, 0.3333, 0.068], ["C", 0.5, 0.6667, 0.068], ["C", 0.5, 0.1667, 0.068], ["C", 0.6667, 0.5, 0.068], ["C", 0.8333, 0.8333, 0.068], ["C", 0.6667, 1.0, 0.068], ["C", 0.8333, 0.3333, 0.068], ["C", 0.0, 0.6667, 0.068], ["C", 0.0, 0.1667, 0.068], ["Si", 0.1667, 0.5, 0.109], ["Si", 0.3333, 0.8333, 0.109], ["Si", 0.1667, 1.0, 0.109], ["Si", 0.3333, 0.3333, 0.109], ["Si", 0.5, 0.6667, 0.109], ["Si", 0.5, 0.1667, 0.109], ["Si", 0.6667, 0.5, 0.109], ["Si", 0.8333, 0.8333, 0.109], ["Si", 0.6667, 1.0, 0.109], ["Si", 0.8333, 0.3333, 0.109], ["Si", 0.0, 0.6667, 0.109], ["Si", 0.0, 0.1667, 0.109], ["C", 0.1667, 0.6667, 0.1227], ["C", 0.3333, 0.0, 0.1227], ["C", 0.1667, 0.1667, 0.1227], ["C", 0.3333, 0.5, 0.1227], ["C", 0.5, 0.8333, 0.1227], ["C", 0.5, 0.3333, 0.1227], ["C", 0.6667, 0.6667, 0.1227], ["C", 0.8333, 0.0, 0.1227], ["C", 0.6667, 0.1667, 0.1227], ["C", 0.8333, 0.5, 0.1227], ["C", 0.0, 0.8333, 0.1227], ["C", 0.0, 0.3333, 0.1227], ["Si", 0.1667, 0.6667, 0.1636], ["Si", 0.3333, 0.0, 0.1636], ["Si", 0.1667, 0.1667, 0.1636], ["Si", 0.3333, 0.5, 0.1636], ["Si", 0.5, 0.8333, 0.1636], ["Si", 0.5, 0.3333, 0.1636], ["Si", 0.6667, 0.6667, 0.1636], ["Si", 0.8333, 0.0, 0.1636], ["Si", 0.6667, 0.1667, 0.1636], ["Si", 0.8333, 0.5, 0.1636], ["Si", 0.0, 0.8333, 0.1636], ["Si", 0.0, 0.3333, 0.1636], ["C", 1.0, 0.5, 0.1771], ["C", 0.1667, 0.8333, 0.1771], ["C", 0.0, 0.0, 0.1771], ["C", 0.1667, 0.3333, 0.1771], ["C", 0.3333, 0.6667, 0.1771], ["C", 0.3333, 0.1667, 0.1771], ["C", 0.5, 0.5, 0.1771], ["C", 0.6667, 0.8333, 0.1771], ["C", 0.5, 1.0, 0.1771], ["C", 0.6667, 0.3333, 0.1771], ["C", 0.8333, 0.6667, 0.1771], ["C", 0.8333, 0.1667, 0.1771], ["Si", 1.0, 0.5, 0.2181], ["Si", 0.1667, 0.8333, 0.2181], ["Si", 0.0, 0.0, 0.2181], ["Si", 0.1667, 0.3333, 0.2181], ["Si", 0.3333, 0.6667, 0.2181], ["Si", 0.3333, 0.1667, 0.2181], ["Si", 0.5, 0.5, 0.2181], ["Si", 0.6667, 0.8333, 0.2181], ["Si", 0.5, 1.0, 0.2181], ["Si", 0.6667, 0.3333, 0.2181], ["Si", 0.8333, 0.6667, 0.2181], ["Si", 0.8333, 0.1667, 0.2181], ["C", 0.1667, 0.6667, 0.2317], ["C", 0.3333, 0.0, 0.2317], ["C", 0.1667, 0.1667, 0.2317], ["C", 0.3333, 0.5, 0.2317], ["C", 0.5, 0.8333, 0.2317], ["C", 0.5, 0.3333, 0.2317], ["C", 0.6667, 0.6667, 0.2317], ["C", 0.8333, 0.0, 0.2317], ["C", 0.6667, 0.1667, 0.2317], ["C", 0.8333, 0.5, 0.2317], ["C", 0.0, 0.8333, 0.2317], ["C", 0.0, 0.3333, 0.2317], ["H", 0.1667, 0.6667, 0.2549], ["H", 0.3333, 0.0, 0.2549], ["H", 0.1667, 0.1667, 0.2549], ["H", 0.3333, 0.5, 0.2549], ["H", 0.5, 0.8333, 0.2549], ["H", 0.5, 0.3333, 0.2549], ["H", 0.6667, 0.6667, 0.2549], ["H", 0.8333, 0.0, 0.2549], ["H", 0.6667, 0.1667, 0.2549], ["H", 0.8333, 0.5, 0.2549], ["H", 0.0, 0.8333, 0.2549], ["H", 0.0, 0.3333, 0.2549], ["Sc", 0.9013, 0.6407, 0.7538], ["Sc", 0.235, 0.8549, 0.7681], ["O", 0.6555, 0.3348, 0.6318], ["O", 0.3562, 0.4922, 0.7389], ["Sc", 0.6433, 0.9797, 0.9391], ["O", 0.4957, 0.5057, 0.6271], ["O", 0.2236, 0.1999, 0.7352], ["O", 0.004, 0.2904, 0.7333], ["Sc", 0.4717, 0.3506, 0.8871], ["Sc", 0.048, 0.1597, 0.7593], ["Sc", 0.1702, 0.9394, 0.8778], ["O", 0.2667, 0.7087, 0.7493], ["Si", 0.7331, 0.6856, 0.6951], ["Sc", 0.5585, 0.1966, 0.7626], ["Sc", 0.384, 0.1889, 0.7103], ["O", 0.1602, 0.03, 0.9151], ["O", 0.5894, 0.8397, 0.7344], ["O", 0.7148, 0.1797, 0.7368], ["Sc", 0.661, 0.169, 0.6566], ["O", 0.9586, 0.7753, 0.8583], ["O", 0.2143, 0.0451, 0.6829], ["O", 0.6774, 0.838, 0.965], ["O", 0.7608, 0.72, 0.7933], ["O", 0.3053, 0.1426, 0.9643], ["Sc", 0.5485, 0.983, 0.7127], ["O", 0.3811, 0.4717, 0.9007], ["O", 0.3737, 0.8241, 0.6871], ["O", 0.5257, 0.3292, 0.7404], ["O", 0.5942, 0.0981, 0.8364], ["O", 0.5011, 0.9921, 0.9637], ["O", 0.1634, 0.0131, 0.8311], ["O", 0.5843, 0.8265, 0.7903], ["Sc", 0.5544, 0.6707, 0.8794], ["O", 0.8385, 0.1745, 0.6311], ["O", 0.0791, 0.7944, 0.7349], ["O", 0.3869, 0.1657, 0.8667], ["O", 0.4929, 0.998, 0.6309], ["O", 0.4959, 0.5169, 0.9634], ["O", 0.7004, 0.1302, 0.9087], ["Sc", 0.5683, 0.131, 0.8789], ["O", 0.1556, 0.4989, 0.6887], ["Sc", 0.0427, 0.9182, 0.707], ["Sc", 0.4912, 0.8822, 0.8309], ["Sc", 0.7611, 0.861, 0.7577], ["O", 0.6665, 0.9887, 0.677], ["O", 0.0943, 0.7654, 0.6816], ["O", 0.5284, 0.8093, 0.9083], ["Sc", 0.4297, 0.6796, 0.7581], ["O", 0.1516, 0.8215, 0.6283], ["O", 0.9932, 0.4989, 0.6301], ["Si", 0.1602, 0.0088, 0.9493], ["Sc", 0.7764, 0.3248, 0.9331], ["O", 0.5031, 0.1273, 0.6846], ["O", 0.9357, 0.98, 0.7361], ["Sc", 0.3888, 0.0915, 0.8261], ["O", 0.6074, 0.5172, 0.8633], ["O", 0.1633, 0.7903, 0.9035], ["O", 0.7617, 0.5604, 0.6811], ["Sc", 0.8484, 0.0021, 0.6573], ["Si", 0.8674, 0.3132, 0.7228], ["Sc", 0.0222, 0.3575, 0.6579], ["Sc", 0.3327, 0.7654, 0.8944], ["O", 0.6231, 0.3195, 0.9013], ["O", 0.1108, 0.2791, 0.8566], ["O", 0.403, 0.0274, 0.7413], ["O", 0.0307, 0.7426, 0.7889], ["O", 0.0364, 0.1875, 0.677], ["O", 0.8252, 0.6733, 0.6269], ["O", 0.677, 0.8497, 0.6294], ["Sc", 0.1052, 0.1669, 0.8237], ["O", 0.3638, 0.9121, 0.8032], ["O", 0.1568, 0.855, 0.9627], ["O", 0.5768, 0.6462, 0.6816], ["O", 0.3786, 0.9249, 0.8659], ["O", 0.1641, 0.3362, 0.6288], ["O", 0.8595, 0.8435, 0.6825], ["Sc", 0.9647, 0.8377, 0.8166], ["O", 0.726, 0.6999, 0.9057], ["O", 0.0086, 0.018, 0.6293], ["O", 0.8449, 0.3059, 0.6869], ["O", 0.9788, 0.4815, 0.9641], ["Sc", 0.1956, 0.1857, 0.6525], ["O", 0.1849, 0.5528, 0.9125], ["Sc", 0.8096, 0.6047, 0.8818], ["O", 0.4756, 0.5574, 0.7932], ["Sc", 0.214, 0.3655, 0.7095], ["O", 0.4507, 0.233, 0.7943], ["O", 0.0169, 0.9998, 0.9648], ["O", 0.622, 0.7646, 0.8397], ["Sc", 0.3014, 0.9419, 0.6591], ["O", 0.8517, 0.6698, 0.9656], ["Sc", 0.3878, 0.3628, 0.7693], ["Sc", 0.3077, 0.5033, 0.9422], ["O", 0.1735, 0.3382, 0.9645], ["O", 0.7598, 0.6913, 0.7308], ["Sc", 0.9527, 0.6456, 0.6519], ["O", 0.8925, 0.5238, 0.9107], ["O", 0.1962, 0.2848, 0.7897], ["O", 0.3322, 0.1487, 0.6288], ["O", 0.3537, 0.6547, 0.8602], ["Sc", 0.6913, 0.674, 0.947], ["Sc", 0.561, 0.4479, 0.6593], ["Sc", 0.5052, 0.7718, 0.6586], ["O", 0.3223, 0.668, 0.9643], ["Sc", 0.2131, 0.4589, 0.8766], ["O", 0.8093, 0.1623, 0.9626], ["Sc", 0.065, 0.6408, 0.9345], ["Sc", 0.1828, 0.6819, 0.7075], ["O", 0.9465, 0.0182, 0.7958], ["Si", 0.6101, 0.7029, 0.8071], ["O", 0.8987, 0.4699, 0.7362], ["O", 0.3503, 0.6794, 0.6296], ["O", 0.6635, 0.3387, 0.9644], ["O", 0.3649, 0.3335, 0.6819]]}, "structure_after_r2scan": {"lattice_angstrom": [[9.228, 5.328, 0.0], [-9.228, 5.328, 0.0], [0.0, 0.0, 46.183]], "sites_fractional": [["Si", 0.9997, 0.4994, 0.5938], ["Si", 0.1642, 0.8313, 0.593], ["Si", 0.0032, 0.0019, 0.5935], ["Si", 0.169, 0.3351, 0.5936], ["Si", 0.3363, 0.6683, 0.5946], ["Si", 0.3358, 0.1645, 0.5933], ["Si", 0.4988, 0.501, 0.5924], ["Si", 0.6686, 0.8346, 0.5936], ["Si", 0.4983, 0.9978, 0.5945], ["Si", 0.6652, 0.3346, 0.5951], ["Si", 0.8313, 0.669, 0.592], ["Si", 0.8352, 0.1674, 0.5944], ["C", 0.167, 0.6653, 0.5805], ["C", 0.3332, 0.9975, 0.58], ["C", 0.1697, 0.1682, 0.5801], ["C", 0.3325, 0.5012, 0.5798], ["C", 0.5018, 0.8348, 0.5803], ["C", 0.5007, 0.3333, 0.5801], ["C", 0.6652, 0.668, 0.5792], ["C", 0.8354, 0.0019, 0.5805], ["C", 0.667, 0.1672, 0.5817], ["C", 0.8327, 0.4995, 0.5805], ["C", 0.0004, 0.835, 0.5794], ["C", 0.0002, 0.3333, 0.5806], ["Si", 0.1668, 0.6661, 0.5393], ["Si", 0.3333, 0.9993, 0.539], ["Si", 0.1674, 0.167, 0.5391], ["Si", 0.3329, 0.5003, 0.539], ["Si", 0.5002, 0.8335, 0.5392], ["Si", 0.5003, 0.3331, 0.5391], ["Si", 0.6661, 0.6671, 0.5386], ["Si", 0.8336, 0.0003, 0.5392], ["Si", 0.6666, 0.1667, 0.5396], ["Si", 0.8329, 0.4993, 0.5392], ["Si", 0.0002, 0.834, 0.5387], ["Si", 0.9999, 0.3332, 0.5392], ["C", 0.1667, 0.5, 0.5254], ["C", 0.3333, 0.8333, 0.5254], ["C", 0.1667, 1.0, 0.5254], ["C", 0.3333, 0.3333, 0.5254], ["C", 0.5, 0.6667, 0.5254], ["C", 0.5, 0.1667, 0.5254], ["C", 0.6667, 0.5, 0.5254], ["C", 0.8333, 0.8333, 0.5254], ["C", 0.6667, 1.0, 0.5254], ["C", 0.8333, 0.3333, 0.5254], ["C", 0.0, 0.6667, 0.5254], ["C", 0.0, 0.1667, 0.5254], ["Si", 0.1667, 0.5, 0.4843], ["Si", 0.3333, 0.8333, 0.4843], ["Si", 0.1667, 1.0, 0.4843], ["Si", 0.3333, 0.3333, 0.4843], ["Si", 0.5, 0.6667, 0.4843], ["Si", 0.5, 0.1667, 0.4843], ["Si", 0.6667, 0.5, 0.4843], ["Si", 0.8333, 0.8333, 0.4843], ["Si", 0.6667, 1.0, 0.4843], ["Si", 0.8333, 0.3333, 0.4843], ["Si", 0.0, 0.6667, 0.4843], ["Si", 0.0, 0.1667, 0.4843], ["C", 0.1667, 0.6667, 0.4707], ["C", 0.3333, 0.0, 0.4707], ["C", 0.1667, 0.1667, 0.4707], ["C", 0.3333, 0.5, 0.4707], ["C", 0.5, 0.8333, 0.4707], ["C", 0.5, 0.3333, 0.4707], ["C", 0.6667, 0.6667, 0.4707], ["C", 0.8333, 0.0, 0.4707], ["C", 0.6667, 0.1667, 0.4707], ["C", 0.8333, 0.5, 0.4707], ["C", 0.0, 0.8333, 0.4707], ["C", 0.0, 0.3333, 0.4707], ["Si", 0.1667, 0.6667, 0.4298], ["Si", 0.3333, 0.0, 0.4298], ["Si", 0.1667, 0.1667, 0.4298], ["Si", 0.3333, 0.5, 0.4298], ["Si", 0.5, 0.8333, 0.4298], ["Si", 0.5, 0.3333, 0.4298], ["Si", 0.6667, 0.6667, 0.4298], ["Si", 0.8333, 0.0, 0.4298], ["Si", 0.6667, 0.1667, 0.4298], ["Si", 0.8333, 0.5, 0.4298], ["Si", 0.0, 0.8333, 0.4298], ["Si", 0.0, 0.3333, 0.4298], ["C", 1.0, 0.5, 0.4163], ["C", 0.1667, 0.8333, 0.4163], ["C", 0.0, 0.0, 0.4163], ["C", 0.1667, 0.3333, 0.4163], ["C", 0.3333, 0.6667, 0.4163], ["C", 0.3333, 0.1667, 0.4163], ["C", 0.5, 0.5, 0.4163], ["C", 0.6667, 0.8333, 0.4163], ["C", 0.5, 1.0, 0.4163], ["C", 0.6667, 0.3333, 0.4163], ["C", 0.8333, 0.6667, 0.4163], ["C", 0.8333, 0.1667, 0.4163], ["Si", 1.0, 0.5, 0.3753], ["Si", 0.1667, 0.8333, 0.3753], ["Si", 0.0, 0.0, 0.3753], ["Si", 0.1667, 0.3333, 0.3753], ["Si", 0.3333, 0.6667, 0.3753], ["Si", 0.3333, 0.1667, 0.3753], ["Si", 0.5, 0.5, 0.3753], ["Si", 0.6667, 0.8333, 0.3753], ["Si", 0.5, 1.0, 0.3753], ["Si", 0.6667, 0.3333, 0.3753], ["Si", 0.8333, 0.6667, 0.3753], ["Si", 0.8333, 0.1667, 0.3753], ["C", 0.1667, 0.6667, 0.3617], ["C", 0.3333, 0.0, 0.3617], ["C", 0.1667, 0.1667, 0.3617], ["C", 0.3333, 0.5, 0.3617], ["C", 0.5, 0.8333, 0.3617], ["C", 0.5, 0.3333, 0.3617], ["C", 0.6667, 0.6667, 0.3617], ["C", 0.8333, 0.0, 0.3617], ["C", 0.6667, 0.1667, 0.3617], ["C", 0.8333, 0.5, 0.3617], ["C", 0.0, 0.8333, 0.3617], ["C", 0.0, 0.3333, 0.3617], ["H", 0.1667, 0.6667, 0.3385], ["H", 0.3333, 0.0, 0.3385], ["H", 0.1667, 0.1667, 0.3385], ["H", 0.3333, 0.5, 0.3385], ["H", 0.5, 0.8333, 0.3385], ["H", 0.5, 0.3333, 0.3385], ["H", 0.6667, 0.6667, 0.3385], ["H", 0.8333, 0.0, 0.3385], ["H", 0.6667, 0.1667, 0.3385], ["H", 0.8333, 0.5, 0.3385], ["H", 0.0, 0.8333, 0.3385], ["H", 0.0, 0.3333, 0.3385], ["Si", 0.9956, 0.4955, 0.9994], ["Si", 0.1637, 0.8337, 0.0001], ["Si", 0.9993, 0.9991, 0.0009], ["Si", 0.1655, 0.3313, 0.9994], ["Si", 0.3289, 0.6662, 0.9992], ["Si", 0.3287, 0.1626, 0.9994], ["Si", 0.4993, 0.5021, 0.0], ["Si", 0.6677, 0.8341, 0.0014], ["Si", 0.4998, 0.9986, 0.9987], ["Si", 0.6659, 0.3324, 0.9983], ["Si", 0.8345, 0.6653, 0.0007], ["Si", 0.8302, 0.1669, 0.9987], ["C", 0.1628, 0.6661, 0.0126], ["C", 0.3328, 0.9984, 0.0129], ["C", 0.1657, 0.1661, 0.0138], ["C", 0.3319, 0.5005, 0.0132], ["C", 0.498, 0.8314, 0.0131], ["C", 0.4973, 0.332, 0.0115], ["C", 0.6667, 0.6662, 0.0139], ["C", 0.8338, 0.0019, 0.0133], ["C", 0.6643, 0.166, 0.0131], ["C", 0.8314, 0.4976, 0.0136], ["C", 0.9992, 0.8329, 0.0143], ["C", 0.9985, 0.3312, 0.0129], ["Si", 0.1657, 0.6667, 0.0541], ["Si", 0.3335, 0.9997, 0.0541], ["Si", 0.1666, 0.1668, 0.0545], ["Si", 0.3332, 0.5003, 0.0542], ["Si", 0.4993, 0.8328, 0.0542], ["Si", 0.4993, 0.3327, 0.0537], ["Si", 0.6664, 0.6664, 0.0547], ["Si", 0.8337, 0.001, 0.0544], ["Si", 0.6663, 0.1667, 0.0539], ["Si", 0.8329, 0.4991, 0.0543], ["Si", 0.0, 0.8331, 0.0548], ["Si", 0.9993, 0.3325, 0.054], ["C", 0.1667, 0.5, 0.068], ["C", 0.3333, 0.8333, 0.068], ["C", 0.1667, 1.0, 0.068], ["C", 0.3333, 0.3333, 0.068], ["C", 0.5, 0.6667, 0.068], ["C", 0.5, 0.1667, 0.068], ["C", 0.6667, 0.5, 0.068], ["C", 0.8333, 0.8333, 0.068], ["C", 0.6667, 1.0, 0.068], ["C", 0.8333, 0.3333, 0.068], ["C", 0.0, 0.6667, 0.068], ["C", 0.0, 0.1667, 0.068], ["Si", 0.1667, 0.5, 0.109], ["Si", 0.3333, 0.8333, 0.109], ["Si", 0.1667, 1.0, 0.109], ["Si", 0.3333, 0.3333, 0.109], ["Si", 0.5, 0.6667, 0.109], ["Si", 0.5, 0.1667, 0.109], ["Si", 0.6667, 0.5, 0.109], ["Si", 0.8333, 0.8333, 0.109], ["Si", 0.6667, 1.0, 0.109], ["Si", 0.8333, 0.3333, 0.109], ["Si", 0.0, 0.6667, 0.109], ["Si", 0.0, 0.1667, 0.109], ["C", 0.1667, 0.6667, 0.1227], ["C", 0.3333, 0.0, 0.1227], ["C", 0.1667, 0.1667, 0.1227], ["C", 0.3333, 0.5, 0.1227], ["C", 0.5, 0.8333, 0.1227], ["C", 0.5, 0.3333, 0.1227], ["C", 0.6667, 0.6667, 0.1227], ["C", 0.8333, 0.0, 0.1227], ["C", 0.6667, 0.1667, 0.1227], ["C", 0.8333, 0.5, 0.1227], ["C", 0.0, 0.8333, 0.1227], ["C", 0.0, 0.3333, 0.1227], ["Si", 0.1667, 0.6667, 0.1636], ["Si", 0.3333, 0.0, 0.1636], ["Si", 0.1667, 0.1667, 0.1636], ["Si", 0.3333, 0.5, 0.1636], ["Si", 0.5, 0.8333, 0.1636], ["Si", 0.5, 0.3333, 0.1636], ["Si", 0.6667, 0.6667, 0.1636], ["Si", 0.8333, 0.0, 0.1636], ["Si", 0.6667, 0.1667, 0.1636], ["Si", 0.8333, 0.5, 0.1636], ["Si", 0.0, 0.8333, 0.1636], ["Si", 0.0, 0.3333, 0.1636], ["C", 1.0, 0.5, 0.1771], ["C", 0.1667, 0.8333, 0.1771], ["C", 0.0, 0.0, 0.1771], ["C", 0.1667, 0.3333, 0.1771], ["C", 0.3333, 0.6667, 0.1771], ["C", 0.3333, 0.1667, 0.1771], ["C", 0.5, 0.5, 0.1771], ["C", 0.6667, 0.8333, 0.1771], ["C", 0.5, 1.0, 0.1771], ["C", 0.6667, 0.3333, 0.1771], ["C", 0.8333, 0.6667, 0.1771], ["C", 0.8333, 0.1667, 0.1771], ["Si", 1.0, 0.5, 0.2181], ["Si", 0.1667, 0.8333, 0.2181], ["Si", 0.0, 0.0, 0.2181], ["Si", 0.1667, 0.3333, 0.2181], ["Si", 0.3333, 0.6667, 0.2181], ["Si", 0.3333, 0.1667, 0.2181], ["Si", 0.5, 0.5, 0.2181], ["Si", 0.6667, 0.8333, 0.2181], ["Si", 0.5, 1.0, 0.2181], ["Si", 0.6667, 0.3333, 0.2181], ["Si", 0.8333, 0.6667, 0.2181], ["Si", 0.8333, 0.1667, 0.2181], ["C", 0.1667, 0.6667, 0.2317], ["C", 0.3333, 0.0, 0.2317], ["C", 0.1667, 0.1667, 0.2317], ["C", 0.3333, 0.5, 0.2317], ["C", 0.5, 0.8333, 0.2317], ["C", 0.5, 0.3333, 0.2317], ["C", 0.6667, 0.6667, 0.2317], ["C", 0.8333, 0.0, 0.2317], ["C", 0.6667, 0.1667, 0.2317], ["C", 0.8333, 0.5, 0.2317], ["C", 0.0, 0.8333, 0.2317], ["C", 0.0, 0.3333, 0.2317], ["H", 0.1667, 0.6667, 0.2549], ["H", 0.3333, 0.0, 0.2549], ["H", 0.1667, 0.1667, 0.2549], ["H", 0.3333, 0.5, 0.2549], ["H", 0.5, 0.8333, 0.2549], ["H", 0.5, 0.3333, 0.2549], ["H", 0.6667, 0.6667, 0.2549], ["H", 0.8333, 0.0, 0.2549], ["H", 0.6667, 0.1667, 0.2549], ["H", 0.8333, 0.5, 0.2549], ["H", 0.0, 0.8333, 0.2549], ["H", 0.0, 0.3333, 0.2549], ["Sc", 0.91, 0.6305, 0.7569], ["Sc", 0.2463, 0.844, 0.7684], ["O", 0.6563, 0.3302, 0.6315], ["O", 0.3655, 0.486, 0.738], ["Sc", 0.6521, 0.9815, 0.9401], ["O", 0.4953, 0.5022, 0.6274], ["O", 0.2298, 0.1963, 0.7366], ["O", 0.9999, 0.2747, 0.7348], ["Sc", 0.4957, 0.3346, 0.8872], ["Sc", 0.0553, 0.1527, 0.7618], ["Sc", 0.1518, 0.9095, 0.8801], ["O", 0.2749, 0.6976, 0.7495], ["Si", 0.7391, 0.6722, 0.6929], ["Sc", 0.5417, 0.1595, 0.7672], ["Sc", 0.3884, 0.1807, 0.712], ["O", 0.1411, 0.0004, 0.916], ["O", 0.5876, 0.8247, 0.7312], ["O", 0.7086, 0.1672, 0.7387], ["Sc", 0.6639, 0.165, 0.6564], ["O", 0.9651, 0.7495, 0.8593], ["O", 0.2161, 0.0353, 0.6838], ["O", 0.6805, 0.8405, 0.9656], ["O", 0.7899, 0.7098, 0.7895], ["O", 0.3017, 0.1343, 0.9637], ["Sc", 0.5506, 0.9775, 0.7121], ["O", 0.4032, 0.4467, 0.9029], ["O", 0.3756, 0.8179, 0.687], ["O", 0.5256, 0.3057, 0.7448], ["O", 0.6521, 0.1382, 0.8296], ["O", 0.5053, 0.9898, 0.9635], ["O", 0.1913, 0.9773, 0.8354], ["O", 0.6268, 0.8269, 0.7863], ["Sc", 0.5805, 0.6519, 0.8759], ["O", 0.8397, 0.1709, 0.6313], ["O", 0.0858, 0.7824, 0.7364], ["O", 0.4277, 0.1404, 0.8701], ["O", 0.4941, 0.9978, 0.6308], ["O", 0.5054, 0.5221, 0.964], ["O", 0.725, 0.1293, 0.9085], ["Sc", 0.6274, 0.146, 0.8749], ["O", 0.1579, 0.4895, 0.6895], ["Sc", 0.0461, 0.9005, 0.7074], ["Sc", 0.582, 0.9307, 0.8227], ["Sc", 0.7611, 0.8368, 0.7508], ["O", 0.6678, 0.9825, 0.6766], ["O", 0.0941, 0.7539, 0.6826], ["O", 0.5518, 0.7838, 0.9097], ["Sc", 0.4385, 0.6696, 0.7576], ["O", 0.1538, 0.8219, 0.6286], ["O", 0.9943, 0.4948, 0.6302], ["Si", 0.1547, 0.9965, 0.9503], ["Sc", 0.8096, 0.3348, 0.9354], ["O", 0.5053, 0.1217, 0.6846], ["O", 0.9488, 0.9714, 0.7373], ["Sc", 0.4083, 0.065, 0.8293], ["O", 0.6121, 0.4925, 0.8601], ["O", 0.2217, 0.7993, 0.9007], ["O", 0.7639, 0.5464, 0.6788], ["Sc", 0.8501, 0.9958, 0.6571], ["Si", 0.864, 0.3002, 0.7246], ["Sc", 0.0229, 0.3518, 0.6584], ["Sc", 0.3767, 0.7573, 0.8887], ["O", 0.6801, 0.3409, 0.8959], ["O", 0.1673, 0.2515, 0.8565], ["O", 0.3973, 0.0139, 0.7399], ["O", 0.0545, 0.7296, 0.7907], ["O", 0.037, 0.1813, 0.6773], ["O", 0.8289, 0.6738, 0.6268], ["O", 0.6773, 0.8458, 0.6294], ["Sc", 0.1834, 0.1664, 0.8214], ["O", 0.4276, 0.9397, 0.7963], ["O", 0.1562, 0.8461, 0.9629], ["O", 0.5819, 0.6365, 0.681], ["O", 0.4765, 0.9219, 0.8589], ["O", 0.1645, 0.3311, 0.6293], ["O", 0.8642, 0.8347, 0.6819], ["Sc", 0.9868, 0.8269, 0.8183], ["O", 0.7382, 0.6686, 0.9039], ["O", 0.0099, 0.0146, 0.6293], ["O", 0.8445, 0.2943, 0.6886], ["O", 0.9895, 0.4878, 0.9639], ["Sc", 0.1962, 0.1786, 0.6531], ["O", 0.2154, 0.5456, 0.9104], ["Sc", 0.82, 0.5664, 0.883], ["O", 0.5027, 0.5576, 0.7909], ["Sc", 0.2131, 0.3533, 0.7102], ["O", 0.4075, 0.1979, 0.7983], ["O", 0.0147, 0.994, 0.9654], ["O", 0.6626, 0.7656, 0.8364], ["Sc", 0.3068, 0.936, 0.6593], ["O", 0.8352, 0.6685, 0.9656], ["Sc", 0.3926, 0.3559, 0.7689], ["Sc", 0.3227, 0.4958, 0.9424], ["O", 0.1779, 0.3358, 0.9643], ["O", 0.7705, 0.6757, 0.7283], ["Sc", 0.9577, 0.6446, 0.6509], ["O", 0.9399, 0.5317, 0.9113], ["O", 0.2054, 0.2968, 0.7889], ["O", 0.3374, 0.1539, 0.6289], ["O", 0.3794, 0.6155, 0.8602], ["Sc", 0.6892, 0.6807, 0.9442], ["Sc", 0.5576, 0.4327, 0.6582], ["Sc", 0.507, 0.7615, 0.6585], ["O", 0.3099, 0.6571, 0.9635], ["Sc", 0.2407, 0.4314, 0.8779], ["O", 0.8166, 0.1639, 0.9631], ["Sc", 0.12, 0.644, 0.9345], ["Sc", 0.1864, 0.6726, 0.7081], ["O", 0.0065, 0.0153, 0.7994], ["Si", 0.6434, 0.6989, 0.8042], ["O", 0.9005, 0.4586, 0.7381], ["O", 0.3514, 0.6788, 0.6298], ["O", 0.6734, 0.3358, 0.963], ["O", 0.3649, 0.3233, 0.6829]]}, "definitions": "The barrier for holes is the channel's valence edge less the insulator's, and that for electrons is the insulator's conduction edge less the channel's. By our own rule, the glass's valence edge passes over one filled level for every 20 anions, which in oxides usually puts it 0.2 to 0.7 eV under the highest, and with nitrogen can put it further. Its conduction edge passes over up to as many empty levels that are spread over fewer than ten atoms.", "run_times": ["r²SCAN and HSE06 on the channel's crystal (8 atoms): 8 s on 16 vCPUs (Intel Xeon).", "melt, quench and vibrations of the glass with PET-MAD, 6 runs (107 atoms): 1,843 to 2,151 s each on 4 vCPUs (AMD EPYC).", "r²SCAN relaxation of the glass in the DFT code, 6 runs (107 atoms): 164 to 900 s each on 16 vCPUs (AMD EPYC, Intel Xeon).", "levels of the glass in the DFT code, once with HSE06 and twice with dielectric-dependent PBE0, 6 runs (107 atoms): 231 to 603 s each on 16 vCPUs (AMD EPYC, Intel Xeon).", "melt and quench of the insulator on the channel with PET-MAD, 10 runs (282 atoms): 779 to 1,860 s each on 16 vCPUs (AMD EPYC, Intel Xeon).", "r²SCAN relaxation of the stack in the DFT code, 10 runs (378 atoms): 153 to 546 s each on 16 vCPUs (AMD EPYC, Intel Xeon)."]}